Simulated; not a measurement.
{"material": "amorphous Zr₅₄Hf₂₇Al₁₉ oxide", "nominal_atomic_percent": {"Al": 6.54, "Hf": 9.29, "O": 65.58, "Zr": 18.59}, "how_its_cells_were_made": "The learned potential PET-MAD-S 1.6 cooled 6 melts of about 98 atoms (starting temperature 4000 to 4500 K) at 89 to 300 K/ps, with its pressure corrected to DFT's, to 45% of their starting temperature, and then to 300 K in a few ps. VASP, in r²SCAN+rVV10 without spin, then relaxed each glass's atoms and volume at 0 K. Springs kept the hot anions from pairing. So fast a quench leaves more disorder than a real glass has, and the composition may really crystallise or unmix.", "cell": "Number 5 of 6. One cell's values scatter about the glass's.", "atoms_in_the_cell": {"Al": 6, "Hf": 9, "O": 65, "Zr": 19}, "structure": {"method": "A learned potential's quench, last relaxed in r²SCAN+rVV10 by our DFT code.", "cubic_cell_side_angstrom": 10.613, "positions_angstrom": {"Al": [[8.96, 4.78, 7.74], [1.18, 4.33, 9.68], [4.09, 2.9, 5.73], [2.83, 6.61, 10.57], [7.85, 8.79, 1.6], [3.59, 2.52, 1.87]], "Hf": [[3.21, 8.91, 5.62], [8.44, 5.79, 3.32], [1.47, 10.09, 10.07], [8.63, 0.65, 2.64], [3.82, 5.91, 3.45], [0.73, 1.87, 1.4], [6.37, 4.86, 5.7], [0.45, 8.89, 7.13], [9.0, 3.97, 0.53]], "O": [[5.76, 2.94, 4.88], [8.1, 0.74, 8.48], [5.93, 8.84, 8.12], [7.9, 4.09, 4.36], [3.01, 4.46, 9.54], [4.97, 9.59, 0.41], [7.49, 6.62, 5.26], [6.51, 1.07, 6.51], [9.95, 4.57, 6.25], [7.21, 9.15, 5.6], [10.41, 0.55, 0.07], [2.3, 9.63, 3.79], [0.31, 0.04, 8.26], [5.1, 3.58, 8.26], [9.35, 9.36, 2.47], [1.77, 10.56, 1.4], [4.1, 6.89, 9.35], [10.16, 4.38, 3.28], [3.05, 0.23, 9.14], [0.56, 3.86, 0.74], [4.26, 7.27, 5.1], [9.24, 2.29, 1.58], [6.75, 1.67, 2.66], [4.1, 3.91, 2.95], [1.17, 6.14, 10.19], [10.03, 9.62, 5.51], [9.67, 1.82, 6.58], [7.75, 10.56, 0.73], [6.77, 9.81, 2.92], [2.63, 2.2, 0.4], [3.86, 1.47, 4.74], [8.25, 1.16, 4.56], [1.38, 7.93, 5.45], [0.18, 8.63, 9.52], [1.22, 7.75, 2.22], [7.57, 3.89, 7.1], [5.19, 2.8, 1.04], [3.15, 2.36, 7.15], [4.45, 7.79, 2.66], [4.85, 9.73, 4.77], [7.55, 4.62, 1.76], [8.43, 8.25, 10.57], [2.9, 5.84, 1.56], [9.99, 4.66, 9.21], [9.59, 5.99, 1.11], [4.21, 0.71, 2.23], [7.42, 7.39, 2.57], [2.79, 8.68, 7.6], [4.28, 4.64, 5.83], [1.93, 5.59, 4.05], [2.69, 8.48, 0.07], [1.25, 2.71, 8.89], [1.09, 2.6, 5.31], [0.01, 6.97, 7.45], [8.86, 9.01, 7.76], [5.43, 1.29, 9.52], [5.85, 6.16, 7.23], [10.08, 6.84, 3.94], [2.17, 5.4, 7.15], [8.31, 6.32, 8.37], [2.07, 2.45, 2.79], [5.88, 5.57, 3.71], [1.86, 0.04, 6.12], [10.6, 1.02, 3.28], [7.8, 3.19, 9.81]], "Zr": [[6.12, 8.09, 4.08], [1.94, 1.05, 4.24], [3.4, 9.36, 1.9], [6.78, 2.34, 8.33], [8.41, 0.1, 6.47], [3.57, 2.39, 9.2], [0.25, 8.7, 3.68], [0.85, 5.73, 2.18], [6.11, 3.63, 2.77], [4.03, 5.35, 7.91], [0.87, 5.9, 5.85], [5.96, 0.8, 4.55], [1.07, 1.68, 7.21], [9.64, 2.97, 4.85], [7.25, 7.69, 7.17], [9.83, 6.87, 9.73], [4.27, 9.0, 9.11], [9.04, 10.07, 9.65], [5.81, 0.79, 0.87]]}}, "density": {"method": "The volume that VASP's r²SCAN+rVV10 gave after the learned potential's quench.", "known_error": "It was 4% from the measured density (root mean square) in 45 oxide glasses and dense films.", "g_per_cm3": 6.31}, "thermal_conductivity": {"method": "Calculated by the harmonic theory of Allen and Feldman, in r²SCAN+rVV10 without spin, by our plane-wave PAW DFT code. That relaxed the cell's atoms again at its volume, to 0.003 eV/Å, and found its force constants by perturbation theory, at 500 eV and Γ. They were interpolated to 4×4×4 wavevectors, with the long-ranged forces of the Born charges. A mode's diffusivity sums its couplings to the others by the heat flux, and we gave that sum's delta function a Gaussian's standard deviation of 1.2 meV, which is four spacings of the lower half of the modes. The modes have Bose–Einstein statistics, and the structure is frozen at every temperature. Anharmonicity, the long free paths of sound waves, any electrons' heat and a film's interfaces are left out.", "known_error": "It usually reads low, and it failed its check on films. For about 55 bulk oxide glasses at room temperature, it gave a median 0.8 of the measured value, and 0.65 to 1.1 for eight in ten. About a quarter of those were measured as diffusivities, which we multiplied by our own heat capacities. For 19 oxide and nitride films the median was 0.8 too, but that range was 0.5 to 1.6, and it predicted the changes between one laboratory's films no better than assuming none. In–Zn and In–Ga–Zn oxides read 0.45 to 0.75, and no oxide of Hf or Zr could be checked. Other temperatures are nearly unchecked, and the cold values can be much lower still, as Si₃N₄'s was at 100 K.", "cautions": ["Some of these results are doubtful; see the notes after them."], "at_300_k_w_per_m_k": 0.96, "along_x_y_and_z_at_300_k_w_per_m_k": [0.97, 0.986, 0.923], "by_temperature_w_per_m_k": {"100 K": 0.429, "150 K": 0.626, "200 K": 0.775, "250 K": 0.883, "300 K": 0.96, "400 K": 1.06, "500 K": 1.11, "600 K": 1.14}, "notes_on_the_results": {"cautions": ["In this cell, some interpolated modes away from Γ are imaginary, and are left out."]}}, "dielectric_response": {"method": "Perturbation theory in r²SCAN+rVV10 by our DFT code, on a shifted 2×2×2 mesh, with the ions' part from the harmonic modes at Γ. One soft mode can dominate that part in a cell.", "known_error": "These weren't themselves checked against measurements. In 356 oxide cells both constants were a median 2% above those of a method in VASP, whose static constant erred by about 25% against measured oxides. That one was 1.6 to 1.8 times too high for five of nine films with much La or Zr, and only 0.4 to 0.6 of the four highest measured constants, those of Nb₂O₅, SrTa₂O₆, LaLuO₃ and a bismuth borate.", "electronic_dielectric_constant": 4.38, "static_dielectric_constant": 21.7, "mean_born_charges_e": {"Al": 3.07, "Hf": 4.85, "O": -2.45, "Zr": 5.13}}, "notes_on_the_results": {"remarks": ["1 of the 6 melts showed Bragg peaks at first, and ended amorphous only when cooled again, faster."]}, "run_times": ["r²SCAN+rVV10 relaxation, perturbation theory with a field and Allen–Feldman sums in our DFT code (99 atoms): 554 s on 16 vCPUs (AMD EPYC)."]}